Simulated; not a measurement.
{"formula": "CaSO4", "space_group": "Pnma", "property": "large polarons", "method": {"name": "r²SCAN, by Fröhlich's model and Feynman's solution of it, from the band masses, the Born charges and the vibrations at Γ", "program": "dft", "known_error": "In our tests on six simple semiconductors and halides, the electrons' coupling lay within 20% of the value that follows from measurements in five (listed by Devreese, arXiv:cond-mat/0004497) and was half of it in CuCl (whose measured phonon we took from memory), and holes, edges of d or f bands and compounds of Pb, Bi or Po weren't tested."}, "notes": ["Masses are in electron masses, at the polar phonons' energy from each band edge, and α is the Fröhlich coupling. The model leaves out short-range forces, which can trap a carrier whatever its α.", "Here k is in the reciprocal vectors of the cell that is given.", "The remaining notes are on the crystal's structure and ground state.", "The gap in r²SCAN is typically 20 to 30% too narrow, by our tests."], "caution": "Some of these results are doubtful; see the notes after them.", "values": {"electron_frohlich_coupling": null, "electron_polaron_binding_meV": null, "electron_polaron_mass_m_e": null, "hole_frohlich_coupling": null, "hole_polaron_binding_meV": null, "hole_polaron_mass_m_e": null, "mean_longitudinal_polar_phonon_meV": null}, "structure": {"cell": {"a": 7.811, "b": 5.3, "c": 6.826}, "sites": [["Ca", "4c", 0.1924, 0.25, 0.1786], ["S", "4c", 0.0529, 0.25, 0.6772], ["O", "4c", 0.1991, 0.25, 0.54], ["O", "4c", 0.3884, 0.25, 0.9251], ["O", "8d", 0.0637, 0.0208, 0.8029]], "relaxed_in": "r²SCAN", "starting_structure": "a calculated one from the Materials Project"}, "ground_state": {"method": "r²SCAN", "program": "dft", "energy_above_hull_meV_per_atom": 44, "magnetic_order": "none"}, "notes_on_the_results": {"notes": ["A vibration at Γ is imaginary, at 98i cm⁻¹, so the crystal would distort. That vibration's kinetic energy is 59% O and 41% Ca.", "ε∞ is 2.73. What follows is for the undistorted crystal, and leaves out any vibration that stays imaginary with the long wave's own field. By the others, 1/ε∞ − 1/ε₀, as a mean over directions, is 0.309. The longitudinal polar modes that screen most lie between 12 and 152 meV. One mean stands for them only roughly. Of all this, only ε∞ counts as a value.", "Electrons, at Γ: the conductivity mass is 0.70, and α uses ⟨√m⟩² = 0.70. Summed over the polar modes, α is 5.08, and with a mean phonon of 42 meV the length √(ħ/2mω) is 11.4 Å. The polaron is bound by 229 meV, and its mass is 3.0. None of these numbers for the electrons counts as a value, since the crystal would distort.", "Holes, at a point near k = (0, 0, 0.18): the conductivity mass is 4.5, and α uses ⟨√m⟩² = 7.1, over 2 bands. Summed over the polar modes, α is 15.47, and with a mean phonon of 43 meV the length √(ħ/2mω) is 3.5 Å. The polaron is bound by 1210 meV, and its mass is 24000. With the band's anisotropy, the coupling is taken to add to the polaron's mass as α = 23.20 would in a round band. The bands' mixing, which is left out, would make the polaron heavier. By direction and band, the masses run from about 1.5 to 25 or more, so one mass stands for them only roughly. The polaron's binding and mass are unsure, since so strongly coupled a carrier may well trap itself and hop, which a large polaron's model doesn't describe. None of these numbers for the holes counts as a value, since the crystal would distort, and since in r²SCAN another valley at a point near k = (0.26, 0, 0), or a flat stretch of the band, lies within 0.05 eV of their edge, and the model leaves that out.", "The remaining notes are on the crystal's structure and ground state.", "The crystal lies 44 meV per atom above another structure of this formula, a measured one (COD 9017811) in space group Cmcm."]}, "run_times": {"this_property": ["r²SCAN DFPT Γ-point phonons, permittivity and Born charges with their ground state (24 atoms, 36 k-points, further k-points of its own for the field's response): 34 s on 16 vCPUs (AMD EPYC).", "r²SCAN single point with band energies, 2 runs (24 atoms, 36 k-points): 7 s (bands at 56 k-points) and 22 s (bands at 105 k-points) on 16 vCPUs.", "r²SCAN single point with band energies, 3 runs (24 atoms, 36 k-points): from 17 s (bands at 16 k-points) to 23 s (bands at 21 k-points) on 4 vCPUs (Intel Xeon), summing to 58 s.", "Together these used 21 vCPU-minutes."]}}